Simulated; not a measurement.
{"formula": "Ti3Fe8Al", "space_group": "P3m1", "property": "electric field gradients and quadrupole couplings", "method": {"name": "r²SCAN", "program": "dft", "known_error": "In our tests on 74 crystals, none a known magnet or with a U, 83 quadrupole couplings lay typically 10% from the measured ones, but small ones can be far off, and in four salts with nearly degenerate d orbitals Fe's Mössbauer splittings were mostly 1.6 to 3 times too large."}, "notes": ["The gradients are for atoms at rest. Vzz is the tensor's principal value of largest size. A coupling is the size of eQVzz/h, for the isotope's tabulated quadrupole moment Q (Stone, IAEA, INDC(NDS)-0833, 2021). A site's number counts its element's sites in the structure's order.", "The gradients are those of the magnetic state, whose order, uneven filling of the orbitals or slight distortion can give a site a gradient or an asymmetry that the structure's symmetry forbids. Where it makes a site's atoms differ, the largest is given. An NQR line leaves out the hyperfine field of that order, which would split it.", "The remaining notes are on the crystal's structure and ground state.", "r²SCAN puts the magnetic metals Cr, Fe and Co too low in energy beside many of their compounds, so one that has been made can seem unstable, most of all where that element is among its competing phases.", "r²SCAN can give a metal moments that are too large, or that the real one lacks, and can choose the wrong order."], "caution": "Some of these results are doubtful; see the notes after them.", "structure": {"cell": {"a": 4.813, "c": 7.82}, "sites": [["Ti", "1a", 0, 0, 0], ["Ti", "1a", 0, 0, 0.3832], ["Ti", "1b", "1/3", "2/3", 0.5105], ["Fe", "1c", "2/3", "1/3", 0.4421], ["Fe", "1c", "2/3", "1/3", 0.942], ["Fe", "3d", 0.4971, 0.5029, 0.1926], ["Fe", "3d", 0.835, 0.165, 0.6936], ["Al", "1b", "1/3", "2/3", 0.8811]], "relaxed_in": "r²SCAN", "starting_structure": "a calculated one, made by putting other elements into a structure from the Materials Project or the Crystallography Open Database and relaxing it with the learned potential PET-OMat"}, "values": {"sites": {"Ti1": {"Vzz_1e21_V_per_m2": -0.68, "asymmetry": 0.0, "isotope": "49Ti", "quadrupole_coupling_size_MHz": 4.04, "highest_NQR_line_MHz": 0.865}, "Ti2": {"Vzz_1e21_V_per_m2": -0.26, "asymmetry": 0.0, "isotope": "49Ti", "quadrupole_coupling_size_MHz": 1.57, "highest_NQR_line_MHz": 0.337}, "Ti3": {"Vzz_1e21_V_per_m2": 0.54, "asymmetry": 0.0, "isotope": "49Ti", "quadrupole_coupling_size_MHz": 3.21, "highest_NQR_line_MHz": 0.687}, "Fe1": {"Vzz_1e21_V_per_m2": -7.23, "asymmetry": 0.0}, "Fe2": {"Vzz_1e21_V_per_m2": -7.76, "asymmetry": 0.0}, "Fe3": {"Vzz_1e21_V_per_m2": -6.78, "asymmetry": 0.14}, "Fe4": {"Vzz_1e21_V_per_m2": -6.53, "asymmetry": 0.36}, "Al": {"Vzz_1e21_V_per_m2": -0.04}}}, "ground_state": {"method": "r²SCAN", "program": "dft", "energy_above_hull_meV_per_atom": 22, "magnetic_order": "ferrimagnetic"}, "notes_on_the_results": {"notes": ["By Löwdin's projections, Al's p orbital along the axis of Vzz holds 0.93 electrons, and the two across it 0.93 each on average. These counts move charge from anions to cations, so they compare only between sites with like neighbours, and to about 0.03 electron. In our tests an imbalance of under 0.2 electron followed the gradient poorly.", "At Ti1, Ti2, Ti3, Fe1, Fe2, Fe3 and Fe4, a coarser mesh of k-points may change the gradient by up to a quarter, or by 0.04 × 10²¹ V/m² where it is small.", "At Al the asymmetry comes out as 0.00, with Vzz along c (towards a neighbouring Ti), and 27Al's coupling and highest NQR line as 0.139 and 0.042 MHz. Only Vzz is given as a value, and it shows only that the gradient is near zero, since in a metal so small a one may be mostly the k-mesh's noise.", "The remaining notes are on the crystal's structure and ground state.", "Another structure of this formula, one built by analogy with a form of Zr₃Fe₈Al, in space group R3m, lies 14 meV per atom below the crystal."]}, "run_times": {"this_property": ["r²SCAN single point with electric field gradients, 2 runs (12 atoms, spin-polarised): 62 s (700 k-points) and 3.1 min (1,352 k-points) on 16 vCPUs (Intel Xeon).", "r²SCAN single point (12 atoms, 800 k-points, spin-polarised): 44 s on 16 vCPUs (AMD EPYC).", "Together these used 79 vCPU-minutes."]}}